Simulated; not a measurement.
{"what": "Modifying a surface, as before an etch: added Br, on bare Pd(100)", "coverage": "16 Br atoms in the cell, which is 13.2 per nm², or 1 for each (1×1) cell of the unreconstructed face", "series": "The coverage changes, through 1, 4, 8, 12 and 16 in the cell.", "method": "Plane-wave PAW DFT in our DFT code, with a smooth cutoff centred on 570 eV, a Γ-centred 3×3 mesh, a dipole correction, and Gaussian smearing of 0.2 eV, extrapolated to zero. Slabs and gases were relaxed in r²SCAN+rVV10. RPBE and rev-vdW-DF2 are single points on the r²SCAN+rVV10 structures and lattice, and of those only rev-vdW-DF2 has dispersion. The cell keeps the untreated lattice, so a modified layer can be strained. Energies have no zero-point, thermal or spin–orbit terms, and none is a barrier. Each slab's energy had a search for lower electronic states, spin-polarised ones included. Each gas is the lowest of a few shapes, in each functional's own lowest spin, which needn't be the measured ground state.", "starting_surface": "Pd₈₀, over 121.1 Å². The slab was cut from the bulk crystal, with 5 atomic layers. The lowest 2 are held at the bulk's places.", "search": "Basin hopping with short anneals, on the learned potentials PET-MAD-XS and PET-MAD-S (1.6), which have no spin, tried 35,850 structures, with the added atoms on the surface, in its bonds and beneath it. From the lowest, 400 more were tried on another learned potential. The lowest structures at a lower coverage (repeated at other sites) and with other added elements were also tried here, first on a learned potential. The surface's own atoms could move, but none was added or lost. A structure didn't count if a molecule had come off, if two like added atoms had bonded, if one lay among the held atoms, or if it stood over 6 Å above the starting top. DFT calculated 20 of them and relaxed 15, with PET-MAD-S choosing the optimiser's steps. The lowest in this cell needn't be the real surface's form, nor one that it can reach.", "known_errors": "This kind's check against measurements passed for structures, and missed for energies and levels. In r²SCAN+rVV10, 25 bond lengths of adatoms on metals, Si and Ge were off by a mean 1.3% (0.03 Å), and the commonest site was right in all 30 layers, though for I on Ni(100) the lowest structure was a rebuilt one, and not the measured overlayer. It overbound H, O, Cl and I on metals by a mean 12% of the bond to the free atom (0.41 eV in 14 cases, against a mark of 8%), and by 28% in the four with a halogen. On those 14, rev-vdW-DF2 erred by 12% and RPBE by 5%. They take the lowest calculated coverage, which can be below the measured one. In r²SCAN+rVV10, eight changes of a work function, ionisation energy or electron affinity were off by a mean 38% (0.51 eV, against a mark of 25%), and 11 of 12 measured signs were right. The largest error was 87% (2.6 eV), for O on diamond, where the search found a rebuilt layer that the real surface needn't have. Against nine measured enthalpies of reactions among main-group gases, the bare electronic energies were off by a mean 2% (0.16 eV) in r²SCAN+rVV10, 8% in RPBE, 5% in rev-vdW-DF2 and 2% in HSE06. Against four of tungsten's fluorides, which also lack spin–orbit coupling, r²SCAN+rVV10 overbound by a mean 7% (0.9 eV). Removal energies haven't been checked against measurements, and aren't etch rates. They can jump by several eV between coverages, with how well the hole heals. Of about 1,600 whose remaining atoms another calculation also reached, a fifth were over 10% lower with the rest in its lowest known form. RPBE's removal energies can be far below the others'. In one test each on Si, TiN and HfO₂, relaxing the slabs in RPBE at its own volume raised them by 1, 5 and 19% (up to 0.65 eV), which closed under a fifth of that difference. A second search, twice as hard and from another seed, ended over 0.05 eV a cell above or below the first in 3 of 78 plain overlayers, and in 33 of 76 rebuilt layers. Those 33 differed by a median 3% of the mean reaction energy (0.04 eV), and four by over 10%. On the same structures and one k-point, VASP differed from our DFT code by a mean 0.7% in both 173 reaction energies (0.01 eV) and 100 removal energies (0.03 eV). Lower structures can still have been missed. A rebuilt layer's shift of levels depends on the structure that its search ended in, which all the methods share. In 76 such layers a second search moved it by a mean 22% (0.24 eV) in r²SCAN+rVV10, and by up to 2 eV, with a change of sign. It moved 78 plain overlayers' shifts by a mean 4%, and seven of those by 0.05 to 0.5 eV.", "doubts": ["Some of these results are doubtful; see the notes after them."], "lowest_structure_in_r²SCAN+rVV10": "Back bonds broken in the cell: 35. Added atoms that lie beneath a neighbour: 1. Atoms other than H, N, O, S and halogens that lie over 1.2 Å from the starting places that they best match: 5 Pd (up to 6.8 Å; 5 lifted by over 1.5 Å, and at most 5.0). New bonds among the surface's own atoms: 1 Pd–Pd.", "reaction_energies_eV (negative is downhill)": [{"reaction": "1/2 Br₂(g) → Br(surface)", "mean_from_the_starting_surface": {"r²SCAN+rVV10": -1.37, "RPBE": -0.72, "rev-vdW-DF2": -1.17}, "methods_on_its_sign": "they agree", "mean_from_12_to_16_in_the_cell": {"r²SCAN+rVV10": -0.79, "RPBE": -0.38, "rev-vdW-DF2": -0.67}}, {"reaction": "Br(g) → Br(surface)", "mean_from_the_starting_surface": {"r²SCAN+rVV10": -2.54, "RPBE": -1.83, "rev-vdW-DF2": -2.41}, "methods_on_its_sign": "they agree"}, {"reaction": "HBr(g) → Br(surface) + 1/2 H₂(g)", "mean_from_the_starting_surface": {"r²SCAN+rVV10": -0.85, "RPBE": -0.24, "rev-vdW-DF2": -0.72}, "methods_on_its_sign": "they agree"}], "taking_off_an_atom": {"about": "The energy to take one atom of the surface into the gas, alone or with ligands from within 5 Å. PET-MAD-S ranked up to 12 unlike atoms that have enough within that reach, mostly with only their own and the nearest others, and DFT relaxed what the easiest of those left behind. That had no further search, so each value is an upper bound on its reaction's energy in this cell. A lone atom was taken from a modified site. Bonds and moves are net changes, since a like atom can drop into the hole. Only these products were tried.", "from_this_surface": [{"leaves_as": "Pd(g)", "its_unpaired_electrons_in_r²SCAN+rVV10": 0, "energy_eV": {"r²SCAN+rVV10": 4.02, "RPBE": 2.49, "rev-vdW-DF2": 3.57}, "methods_on_the_sign": "they agree", "bonds_cut": {"Pd–Pd": 1, "Pd–Br": 3}, "atoms_tried": 4, "largest_move_of_the_rest_Å": 0.67, "doubts": ["Some of these results are doubtful; see the notes after them."], "notes_on_the_results": {"doubts": ["It's magnetic in r²SCAN+rVV10 (28.6 μB over all atoms) but hardly or not at all in RPBE, so that may be r²SCAN's known excess of magnetism.", "In r²SCAN+rVV10 the program warned of: unconfirmed state.", "In RPBE the program warned of: unconfirmed state.", "In rev-vdW-DF2 the program warned of: unconfirmed state."]}}, {"leaves_as": "PdBr₂(g)", "its_unpaired_electrons_in_r²SCAN+rVV10": 2, "energy_eV": {"r²SCAN+rVV10": 3.29, "RPBE": 2.06, "rev-vdW-DF2": 3.03}, "methods_on_the_sign": "they agree", "bonds_cut": {"Pd–Br": 4}, "net_bonds_gained_by_the_rest": {"Pd–Br": 2}, "its_ligands": "It had 2 of its 2 ligands already.", "atoms_tried": 4, "largest_move_of_the_rest_Å": 2.76, "doubts": ["Some of these results are doubtful; see the notes after them."], "notes_on_the_results": {"doubts": ["It's magnetic in r²SCAN+rVV10 (27.6 μB over all atoms) but hardly or not at all in RPBE, so that may be r²SCAN's known excess of magnetism.", "In r²SCAN+rVV10 the program warned of: unconfirmed state.", "In RPBE the program warned of: unconfirmed state.", "In rev-vdW-DF2 the program warned of: unconfirmed state."]}}], "from_the_starting_surface": [{"leaves_as": "Pd(g)", "its_unpaired_electrons_in_r²SCAN+rVV10": 0, "energy_eV": {"r²SCAN+rVV10": 5.07, "RPBE": 3.61, "rev-vdW-DF2": 4.66}, "methods_on_the_sign": "they agree", "bonds_cut": {"Pd–Pd": 8}, "atoms_tried": 1, "largest_move_of_the_rest_Å": 0.07, "doubts": ["Some of these results are doubtful; see the notes after them."], "notes_on_the_results": {"doubts": ["It's magnetic in r²SCAN+rVV10 (28.3 μB over all atoms) but hardly or not at all in RPBE, so that may be r²SCAN's known excess of magnetism.", "In r²SCAN+rVV10 the program warned of: unconfirmed state.", "In RPBE the program warned of: unconfirmed state.", "In rev-vdW-DF2 the program warned of: unconfirmed state."]}}]}, "the_modified_layer": {"about": "All in r²SCAN+rVV10, as means over each group. For the surface's own atoms, two numbers are the values before and after the modification. Bonds are judged by distance. A back bond joins two of the starting surface's atoms, other than H and terminal groups, and counts as broken once it's 25% longer or another atom has gone into it. ICOHP (more negative for a stronger covalent bond, and not a bond energy) and the bond order ICOBI come from our DFT code's own, still provisional projection, and compare only between bonds of the same elements. Bader's charges are left out where their basins are in doubt. Löwdin's depend on the projection, and show only trends.", "added_atoms": [{"atoms": "8 Br, bonded to 3 Pd", "height_over_those_Å": 0.93, "Bader_charge_e": -0.28, "Löwdin_charge_e": -0.2, "Br–Pd": {"length_Å": 2.576, "range_Å": [2.45, 2.67], "ICOHP_eV": -1.57, "ICOBI": 0.26}}, {"atoms": "5 Br, bonded to 2 Pd", "height_over_those_Å": 0.51, "Bader_charge_e": -0.28, "Löwdin_charge_e": -0.22, "Br–Pd": {"length_Å": 2.492, "range_Å": [2.45, 2.6], "ICOHP_eV": -2.06, "ICOBI": 0.39}}, {"atoms": "2 Br, bonded to 4 Pd", "height_over_those_Å": 1.73, "Bader_charge_e": -0.28, "Löwdin_charge_e": -0.2, "Br–Pd": {"length_Å": 2.664, "range_Å": [2.59, 2.8], "ICOHP_eV": -1.17, "ICOBI": 0.19}}, {"atoms": "1 Br, bonded to 5 Pd, with at least one of those over 0.6 Å above it", "height_over_those_Å": 0.15, "Bader_charge_e": -0.24, "Löwdin_charge_e": -0.13, "Br–Pd": {"length_Å": 2.717, "range_Å": [2.59, 2.78], "ICOHP_eV": -1.04, "ICOBI": 0.17}}], "lowest_and_highest_added_atom_over_the_starting_top_Å": [-1.09, 5.18], "mean_distance_to_the_nearest_like_added_atom_Å": {"Br": 3.49}, "the_surface's_atoms": [{"atoms": "6 Pd, bonded to 1 Br of the added atoms", "rise_Å": 0.0, "Bader_charge_e": [0.01, 0.08], "change_of_Löwdin_charge_e": 0.05, "size_of_the_Hirshfeld_moment_μB": [0.35, 0.34], "back_bonds_an_atom": {"before": 10.7, "kept": 8.7, "broken": 2.0, "new": {"Pd": 0.2}}, "kept_back_bonds": {"to": "Pd", "length_Å": [2.747, 2.757], "ICOHP_eV": [-0.88, -0.88], "ICOBI": [0.154, 0.154]}}, {"atoms": "10 Pd, bonded to 2 Br of the added atoms", "rise_Å": 0.0, "Bader_charge_e": [-0.03, 0.16], "change_of_Löwdin_charge_e": 0.19, "size_of_the_Hirshfeld_moment_μB": [0.28, 0.34], "back_bonds_an_atom": {"before": 8.0, "kept": 7.3, "broken": 0.7}, "kept_back_bonds": {"to": "Pd", "length_Å": [2.744, 2.784], "ICOHP_eV": [-0.93, -0.83], "ICOBI": [0.174, 0.155]}}, {"atoms": "1 lifted Pd, bonded to 3 Br of the added atoms", "rise_Å": 2.35, "Bader_charge_e": [-0.03, 0.31], "change_of_Löwdin_charge_e": 0.26, "size_of_the_Hirshfeld_moment_μB": [0.28, 0.05], "back_bonds_an_atom": {"before": 8.0, "kept": 1.0, "broken": 7.0, "new": {"Pd": 1.0}}, "kept_back_bonds": {"to": "Pd", "length_Å": [2.751, 3.216], "ICOHP_eV": [-1.06, -0.23], "ICOBI": [0.193, 0.063]}}, {"atoms": "3 lifted Pd, bonded to 4 Br of the added atoms", "rise_Å": 4.73, "Bader_charge_e": [-0.03, 0.48], "change_of_Löwdin_charge_e": 0.39, "size_of_the_Hirshfeld_moment_μB": [0.28, 0.1], "back_bonds_an_atom": {"before": 8.0, "kept": 0.0, "broken": 8.0}}, {"atoms": "1 lifted Pd, bonded to 6 Br of the added atoms", "rise_Å": 3.43, "Bader_charge_e": [0.03, 0.51], "change_of_Löwdin_charge_e": 0.38, "size_of_the_Hirshfeld_moment_μB": [0.39, 0.6], "back_bonds_an_atom": {"before": 12.0, "kept": 0.0, "broken": 12.0}}], "broken_back_bonds_in_the_cell": 35, "the_cell's_net_and_summed_absolute_moments_μB": {"before": [28.15, 28.3], "after": [26.34, 28.6]}}, "levels_eV": {"work_function_before_and_after": {"r²SCAN+rVV10": [5.14, 5.46], "RPBE": [4.9, 5.17], "rev-vdW-DF2": [5.39, 5.48]}, "its_change": {"r²SCAN+rVV10": 0.33, "RPBE": 0.27, "rev-vdW-DF2": 0.09}}, "other_structures": {"others_that_r²SCAN+rVV10_relaxed_to_within_0.01_to_0.2_eV_a_cell": 8, "some_with_other_sites_or_bonds (which needn't be the next lowest)": [{"r²SCAN+rVV10_energy_above_this_one_eV_a_cell": 0.03, "added_atoms": "9 Br bonded to 2 Pd; 3 Br bonded to 3 Pd; 2 Br bonded to 3 Pd, with at least one of those over 0.6 Å above it; 2 Br bonded to 4 Pd. Broken bonds of the surface's own: 29. New ones: 1."}]}, "structure": {"about": "Relaxed in r²SCAN+rVV10, in Cartesian Å, and without its 32 deepest atoms.", "cell": [[11.004, 0.0, 0.0], [0.0, 11.004, 0.0], [0.0, 0.0, 27.0]], "added": ["Br 10.42 2.48 14.94", "Br 10.41 5.78 14.70", "Br 6.70 5.75 14.60", "Br 6.78 2.42 14.57", "Br 2.98 2.40 14.31", "Br 2.98 5.70 13.90", "Br 6.42 0.01 11.92", "Br 10.16 0.16 11.86", "Br 8.40 4.43 11.76", "Br 8.30 7.96 11.54", "Br 2.78 10.97 11.44", "Br 0.91 7.38 11.13", "Br 0.95 3.60 11.10", "Br 4.67 7.39 11.10", "Br 4.64 3.60 11.07", "Br 2.76 5.52 8.67"], "others": ["Pd 8.58 4.12 14.71", "Pd 1.19 4.09 14.44", "Pd 4.87 4.06 14.30", "Pd 7.72 2.10 12.10", "Pd 2.80 5.52 11.26", "Pd 9.52 1.45 9.84", "Pd 9.62 9.64 9.83", "Pd 6.88 9.62 9.79", "Pd 6.79 4.09 9.76", "Pd 1.31 1.46 9.75", "Pd 1.36 9.52 9.75", "Pd 6.78 6.84 9.74", "Pd 9.79 6.85 9.74", "Pd 4.14 9.52 9.73", "Pd 9.81 4.12 9.72", "Pd 4.11 1.47 9.72", "Pd 6.83 1.37 9.69", "Pd 8.27 5.49 7.90", "Pd 2.73 11.00 7.86", "Pd 10.97 0.00 7.86", "Pd 8.27 8.27 7.86", "Pd 5.41 5.52 7.85", "Pd 8.26 2.74 7.84", "Pd 2.73 2.90 7.83", "Pd 0.14 5.53 7.83", "Pd 2.75 8.10 7.82", "Pd 0.02 2.76 7.81", "Pd 0.04 8.26 7.81", "Pd 5.46 2.78 7.81", "Pd 5.49 10.99 7.81", "Pd 5.47 8.25 7.80", "Pd 8.25 11.00 7.79", "Pd 6.89 6.87 5.91", "Pd 9.63 6.87 5.91", "Pd 6.88 4.14 5.91", "Pd 9.63 4.14 5.91", "Pd 1.38 1.37 5.91", "Pd 4.11 1.38 5.90", "Pd 1.38 9.63 5.90", "Pd 4.11 9.62 5.89", "Pd 9.63 9.63 5.87", "Pd 6.87 1.38 5.87", "Pd 6.88 9.62 5.87", "Pd 4.12 4.14 5.87", "Pd 9.63 1.38 5.87", "Pd 4.13 6.86 5.86", "Pd 1.38 4.14 5.86", "Pd 1.39 6.87 5.85"]}, "notes_on_the_results": {"doubts": ["It's magnetic in r²SCAN+rVV10 (28.6 μB over all atoms) but hardly or not at all in RPBE, so that may be r²SCAN's known excess of magnetism.", "In r²SCAN+rVV10 the program warned of: unconfirmed state.", "In RPBE the program warned of: unconfirmed state.", "In rev-vdW-DF2 the program warned of: unconfirmed state.", "Of the starting surface: It's magnetic in r²SCAN+rVV10 (28.3 μB over all atoms) but hardly or not at all in RPBE, so that may be r²SCAN's known excess of magnetism.", "Of the starting surface: In r²SCAN+rVV10 the program warned of: unconfirmed state.", "Of the starting surface: In RPBE the program warned of: unconfirmed state.", "Of the starting surface: In rev-vdW-DF2 the program warned of: unconfirmed state."]}, "run_times": ["r²SCAN+rVV10 relaxation of the starting surface in our DFT code, with other functionals' single points (80 atoms): 10,379 s on 16 vCPUs (Intel Xeon).", "r²SCAN+rVV10 relaxations of a gas in our DFT code, with other functionals' single points, 6 runs (1 to 3 atoms): 29 to 2,211 s each on 8 vCPUs (AMD EPYC, Intel Xeon).", "relaxations with the treatment undone, on the learned potential PET-MAD-S (1.6): 38 s on 32 vCPUs (AMD EPYC 9755).", "r²SCAN+rVV10 relaxations of the surfaces that products leave behind, in our DFT code, with other functionals' single points, 2 runs (79 to 95 atoms): 2,116 to 6,454 s each on 32 vCPUs (AMD EPYC).", "basin hopping on the learned potentials PET-MAD-XS and PET-MAD-S (1.6), 2 runs (96 atoms): 2,165 to 2,570 s each on 16 vCPUs (AMD EPYC).", "random changes to structures, with no calculation, 2 runs: 7 to 8 s each on 4 vCPUs (AMD EPYC).", "relaxations with a learned potential, and not DFT, 3 runs (96 atoms): 5 to 47 s each on one shared H100.", "r²SCAN+rVV10 relaxations of a coverage's candidates in our DFT code, with other functionals' single points (96 atoms): 16,224 s on 32 vCPUs (AMD EPYC)."]}